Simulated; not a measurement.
{"formula": "Lu3Ga5O12", "space_group": "Ia-3d", "property": "point defect", "of": {"defect": "Ga on Lu's site"}, "method": {"name": "DD-RSH-CAM supercell at one k-point, with the atoms held where r²SCAN left them after a search in PBEsol, and corrected for its size", "program": "VASP 6.6.1, with our DFT code for the band gap and the permittivities, and pydefect 0.10.1 for the correction"}, "notes": ["An electron that might trap itself beside it wasn't sought. This Ga has no valence electron left to give once the defect's charge is 0, so at +2 the further holes are on the host's atoms. Only the nearest neighbours are listed, so longer bonds may be left out.", "The remaining notes are on the crystal's structure and ground state.", "The gap in r²SCAN is typically 20 to 30% too narrow, by our tests."], "caution": "Some of these results are doubtful; see the notes after them.", "structure": {"cell": {"a": 12.172}, "sites": [["Lu", "24c", 0.125, 0, 0.25], ["Ga", "16a", 0, 0, 0], ["Ga", "24d", 0.375, 0, 0.25], ["O", "96h", 0.0266, 0.0569, 0.6505]], "relaxed_in": "r²SCAN", "starting_structure": "a calculated one from the Materials Project"}, "values": {"host_band_gap_eV": 6.65, "stable_charges": [2, 1, 0, -2], "transition_levels": [{"charges": "+2/+1", "above_valence_band_eV": 1.25, "below_conduction_band_eV": 5.4}, {"charges": "+1/0", "above_valence_band_eV": 1.82, "below_conduction_band_eV": 4.83}, {"charges": "0/-2", "above_valence_band_eV": 5.74, "below_conduction_band_eV": 0.91}]}, "ground_state": {"method": "r²SCAN", "program": "our DFT code", "energy_above_hull_meV_per_atom": 0, "magnetic_order": "none"}, "notes_on_the_results": {"notes": ["Charges from +4 to −2 were calculated, in a supercell of 80 atoms whose images lie 10.5 Å apart. There, at one mean-value k-point, away from Γ, VASP relaxed 25 defect structures with PBEsol, and then, with r²SCAN, the best at each charge that the defect held. A relaxation stops, often at its first step in the second functional, once it is predicted to gain under 4 meV more in the first or 8 meV in the second, and that gain is counted. One that runs out of steps may have up to 50 meV left. The size correction (after Kumagai and Oba) uses a static permittivity of 13.2.", "VASP then ran DD-RSH-CAM on six of the defect's structures and on the perfect cell, with the atoms held. Those are the states that were stable in r²SCAN or might become so, and the hybrid hasn't tested any other charge. The valence-band top is the perfect cell's highest level, moved by r²SCAN's step from its k-point to the true top, and the gap of 6.7 eV is DD-RSH-CAM's by our DFT code. DD-RSH-CAM's share of exact exchange falls from 100% at short range to 26% at long range, which is the inverse of the crystal's electronic permittivity, and is half way between at 0.3 Å.", "As the Fermi level rises through the gap, the defect's charge goes from +2 to +1, then 0, then −2. (+2/+1) lies 1.25 eV above the valence-band top and 5.40 eV below the conduction-band bottom. (+1/0) lies 1.82 eV above the valence-band top and 4.83 eV below the conduction-band bottom. (0/−2) lies 5.74 eV above the valence-band top and 0.91 eV below the conduction-band bottom. It takes more than one electron at once (negative U), and there the charge −1 lies 0.21 eV higher.", "Counting from the valence-band top, the study from r²SCAN's energies, in HSE06's gap of 5.2 eV, has (+1/0) at 1.00 eV; (0/−2) at 4.64 eV. That puts (+1/0) 4.21 eV and (0/−2) 0.56 eV below HSE06's conduction-band bottom. That study's energy at a charge of +1 isn't plain r²SCAN's, whose self-interaction tends to spread a carrier. The trapped hole's energy is taken from its orbital, as calculated in the same structure without that carrier.", "At a charge of 0, it has 6 O at 2.05 to 2.25 Å, where Lu had 8 O at 2.31 to 2.39 Å (of which 2 O are now 2.90 Å away), and lies 0.4 Å off the site. At a charge of +1, with one unpaired electron and 79% of the atoms' spin on one O, it has 6 O at 1.99 to 2.34 Å, where Lu had 8 O at 2.31 to 2.39 Å (of which 2 O are now 2.90 to 3.22 Å away), and lies 0.5 Å off the site. At a charge of −2, it has 8 O at 2.56 Å and 2 Ga at 2.99 Å, where Lu had 8 O at 2.31 to 2.39 Å and 2 Ga at 3.04 Å. At a charge of +2, it has 5 O at 1.90 to 2.02 Å, where Lu had 8 O at 2.31 to 2.39 Å (of which 3 O are now 2.70 to 3.25 Å away), and lies 0.7 Å off the site, and one O atom has moved 1.5 Å towards the defect's site, and two O have formed a bond of 1.56 Å.", "At a charge of +2, DD-RSH-CAM leaves a force of 1.6 eV/Å, net of any in the perfect cell, on an atom, so that state might gain up to some tenths of an eV by relaxing. With self-interaction taken out, the study in r²SCAN traps a hole 1.00 eV from the valence-band top, at a charge of +1. Methods can differ by half an eV or more on such a carrier, even on one structure.", "In the study in r²SCAN, the last hole at a charge of +2 is bound hardly more deeply, if at all, than one that traps itself in the perfect crystal, which gains 0.48 eV with its self-interaction avoided. So it may belong or pass to the host, and that charge may not be stable. In our tests on nine oxides of Zn, Cd or main-group metals, DD-RSH-CAM's gap was always wider than the measured one, by 0.7 eV on average. So this gap may be too wide, and levels may lie nearer one edge or both than is given."], "on_the_method": {"known_error": "This sort of defect wasn't checked systematically, but donors' levels deeper than 0.1 eV were 0.4 eV from measured ones on average, and anion vacancies' 0.2 eV."}}, "run_times": {"this_property": ["Our DFT code, r²SCAN DFPT permittivity and Born charges with their ground state (80 atoms, 3×3×3 k-mesh, further k-points of its own for the field's response): 3.5 min on 16 vCPUs (Intel Xeon).", "Our DFT code, RPA@r²SCAN dielectric matrix at one q-point with its ground state (80 atoms, 1 k-point, 3,761 empty bands, 100 eV screening cutoff): 7.8 min on 16 vCPUs (AMD EPYC).", "Our DFT code, DD-RSH-CAM single point (80 atoms, 2×2×2 k-mesh): 3.5 min on 32 vCPUs (AMD EPYC).", "Our DFT code, r²SCAN single point (80 atoms, 3×3×3 k-mesh): 17 s on 16 vCPUs (AMD EPYC).", "Our DFT code, HSE06 single point (80 atoms, 2×2×2 k-mesh): 3.9 min on 32 vCPUs (AMD EPYC).", "Our DFT code, r²SCAN single point with band energies (80 atoms, 3×3×3 k-mesh, bands at 4 k-points): 20 s on 16 vCPUs (AMD EPYC).", "Our DFT code, r²SCAN DFPT Γ-point phonons, permittivity and Born charges with their ground state (80 atoms, 3×3×3 k-mesh, further k-points of its own for the field's response): 8.7 min on 16 vCPUs (AMD EPYC).", "pydefect, finite-size charge corrections, 43 runs: 1 to 4 s each on 4 vCPUs, summing to 96 s.", "Its runs, timed or not, include those on the perfect crystal, and the semilocal search for the defect's structures."]}}